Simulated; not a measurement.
{"step": "SiH2I2* → SiH2I* + I*", "covered_by": "PF3*, 7 in the cell, or 4.4 a nm²", "face": "PtSi(011)", "about": "Part of a network of reactions for the thermal atomic layer deposition of PtSi on itself. The slab was cut from the crystal at rev-vdW-DF2's lattice (a = 5.657, b = 3.626, c = 5.967 Å), and is 8.2 Å thick, with its lowest 50% of atoms held and Si outermost. In rev-vdW-DF2 it had the lowest surface energy of 37 endings of 9 low-index faces that aren't polar, each in its smallest cell, at chemical potentials midway between those of the film's equilibria with its two neighbouring solids. In rev-vdW-DF2's tests of this slab with Cl, CO and an adatom, a finer k-mesh than the energies' moved an energy of adsorption by up to 0.02 eV (1.4%), and more held layers by 0.11 eV (9.7%), where the percentages are of those energies' mean size.", "method": "Plane-wave PAW DFT in our DFT code. rev-vdW-DF2 made the structures and vibrations, from starts that learned potentials proposed, and r²SCAN+rVV10, optB88-vdW and RPBE are single points on those structures. optB88-vdW is close kin to rev-vdW-DF2, so their agreement shows little. RPBE has no dispersion, so it binds large fragments too weakly, to the slab and to each other. A star marks what is adsorbed. Energies are electronic, with no zero-point energy unless they say so. PET-MAD ran with D3 dispersion. The slab is Pt48Si48, with its lowest 48 atoms held, in a cell of 1.58 nm² by 25 Å, with a dipole correction. Its k-mesh is 2×2 shifted for structures and 2×2 shifted for energies, which are extrapolated from a Gaussian smearing of 0.2 eV. Each energy had a search for lower electronic states. rev-vdW-DF2's also tested for a magnet, and the other methods have spin only where it found one. In a bond or a structure the slab's atoms are marked (s) and the layer's (l), and z is from the slab's highest atom under the layer alone. Atoms count as bonded within 1.22 times the sum of their covalent radii plus 0.1 Å, and hollows of different stacking aren't told apart. Wavenumbers are with the slab held still, so by the reduced mass the stretch of a bond to one of its atoms is too low, by up to about half where that atom is much the lighter. The layer is held still too, so the stretch of a heavy atom's bond to one of its light atoms can be several times too low. The layer's copies are spectators, and whatever the equation names is added to them. Every structure has that same count, which stay whole on the slab but are arranged anew, and its energy is taken against the layer alone, as its own search arranged it, which needn't be the lowest way. What is added can squeeze the spectators into the rest of a small cell, which can cost more than on a wide face at this coverage. Only a metal atom that is added, bare or in a complex, may bond to spectators, and not if one of its ligands is their like. Any other bond to one counts as another species, and so as another step. Whether such a layer would form, or last at a process's temperature, isn't tested here. Each reactant and product is at its lowest found, in a cell of its own with the whole layer. But SiH2I2* was sought by landing the free molecule, so a lower form may lie behind a barrier. A path may pass through such a form, and the values still count from the given one.", "the_layer_alone_in_rev-vdW-DF2": {"copies_by_their_bonds": {"P to 1 Pt": 3, "P to 1 Si": 2, "P to 2 Si": 2}}, "search": "The learned potential PET-MAD began 36 scans and 80 guesses with the bonds half made, tried tops in 144 further arrangements of the spectators, and refined the lowest. DFT tried 3 of its lowest paths, and a lower one may exist. Moves between sites, of the spectators too, are taken to be faster than the step.", "known_errors": ["Against 15 barriers of small molecules on Ru, Rh, Ir and NiAl, derived from measurements (three are those of functionals that match molecular beams, one of them RPBE), the mean absolute error was 0.41 eV (46% of the mean size) in rev-vdW-DF2, 0.50 (55%) in r²SCAN+rVV10, 0.35 (39%) in optB88-vdW and 0.16 (18%) in RPBE. On average rev-vdW-DF2 put the 7 from the gas 0.56 eV (77%) too low, the 5 splittings on the surface 0.29 eV (31%) too low and the 3 recombinations 0.28 eV (22%) too high. In rev-vdW-DF2, 29 differences between them of over 0.2 eV (0.87 on average) were 58% off, and 86% had the right sign. So rev-vdW-DF2 missed our pass mark (0.2 eV and 25%, with differences under 50% off and 85% right in sign). RPBE met it. Trends between faces are barely tested. No measured case had a halogen, a precursor or a large ligand, or was on Mo or a silicide.", "That check is of clean faces. Among spectators only two values were checked, water's binding among O on Ru and CO's barrier to burning among O on Rh (with 0.44 of a layer, against the measured 0.5), and the mean absolute error was 0.18 eV (20% of the mean size) in rev-vdW-DF2, 0.33 (37%) in r²SCAN+rVV10, 0.18 (21%) in optB88-vdW and 0.27 (30%) in RPBE. These are too few for a pass.", "A lower arrangement may exist. A fragment that is no step's reactant has seldom had such a start.", "Of 161 random states and tops on covered faces, a search twice as long from another seed found one lower by over 0.1 eV for 29 (18%), by 1.12 eV at most, and only a higher one for 25. It found one for 1 of the 2 that had none.", "In 14 random cases with no spin in the narrower cells, VASP's r²SCAN+rVV10 gave the saddles' heights over their two ends within 0.008 eV of this program's on average (1.0% of their mean size), and 0.04 eV at worst."], "outcome": "The top is a saddle that was converged on DFT's forces, with a negative curvature along its mode. DFT relaxations from its two sides gave the structures before and after it. Those could stop at 0.05 eV/Å, so either may be a shelf and no true minimum.", "top_above_the_reactants_eV": {"covered": {"rev-vdW-DF2": 0.63, "r²SCAN+rVV10": 0.63, "optB88-vdW": 0.61, "RPBE": 1.54, "range": "0.93 eV, 109% of their mean size (0.02 eV without RPBE)"}, "clean": {"rev-vdW-DF2": 0.1, "r²SCAN+rVV10": 0.08, "optB88-vdW": 0.15, "RPBE": 0.14}}, "top_above_the_free_molecule_eV": {"covered": {"optB88-vdW": -0.1, "RPBE": 2.03, "signs": "differ"}, "clean": {"rev-vdW-DF2": -0.48, "r²SCAN+rVV10": -0.56, "optB88-vdW": -0.52, "RPBE": 0.42}}, "top_above_the_products_eV": {"covered": {"r²SCAN+rVV10": 1.36, "optB88-vdW": 1.37, "RPBE": 1.18}, "clean": {"rev-vdW-DF2": 1.57, "r²SCAN+rVV10": 1.81, "optB88-vdW": 1.58, "RPBE": 1.7}}, "reaction_energy_eV": {"covered": {"r²SCAN+rVV10": -0.73, "optB88-vdW": -0.76, "RPBE": 0.36, "signs": "differ, but only by RPBE's"}, "clean": {"rev-vdW-DF2": -1.48, "r²SCAN+rVV10": -1.73, "optB88-vdW": -1.43, "RPBE": -1.57}}, "rise_of_the_top_from_the_clean_face_eV": {"r²SCAN+rVV10": 0.69, "optB88-vdW": 0.41, "RPBE": 1.61, "signs": "agree"}, "rates": {"about": "By transition-state theory, at kT/h over the highest in free energy of the top and the two sides, with no tunnelling, diffusion or count of equivalent paths. Where two fragments meet, a constant is per site, and is to be multiplied by both coverages. The adsorbate's atoms vibrate harmonically on a rigid slab, with imaginary modes and those under 50 cm⁻¹ raised to that, which understates the entropy of what is loosely bound. They leave out the layer's own vibrations and the entropy of its arrangements.", "°C": [200, 300, 400], "forward": {"rev-vdW-DF2_zero_point_change_to_the_top_eV": -0.03, "rev-vdW-DF2_prefactor_over_the_top_at_300_°C_per_s": "1.6e+12", "log10_rate_constant_per_s": {"rev-vdW-DF2": [5.8, 6.9, 7.7], "r²SCAN+rVV10": [5.8, 7.0, 7.8], "optB88-vdW": [6.0, 7.1, 7.9], "RPBE": [-3.9, -1.1, 0.9], "range": [9.9, 8.2, 7.0], "range_without_RPBE": [0.2, 0.2, 0.2]}}, "backward": {"rev-vdW-DF2_zero_point_change_to_the_top_eV": -0.04, "rev-vdW-DF2_prefactor_over_the_top_at_300_°C_per_s": "6.9e+12", "log10_rate_constant_per_s": {"rev-vdW-DF2": [0.4, 2.6, 4.1], "r²SCAN+rVV10": [-1.2, 1.2, 3.0], "optB88-vdW": [-1.4, 1.1, 2.9], "RPBE": [0.6, 2.8, 4.3], "range": [2.0, 1.7, 1.4], "range_without_RPBE": [1.8, 1.5, 1.2]}}, "from_the_gas": {"about": "Of an ideal gas that is trapped at every collision, and then either leaves or takes this step, on 15 sites a nm². It assumes a free way to where the path begins, which may be a ready hole in the layer, so the real chance may be orders of magnitude lower.", "collisions_per_site_and_s_at_10_Pa": [4800.0, 4400.0, 4000.0], "log10_chance_per_collision_if_the_way_in_is_free": {"rev-vdW-DF2": [-6.4, -5.9, -5.6], "r²SCAN+rVV10": [-6.4, -5.9, -5.6], "optB88-vdW": [-3.9, -3.9, -3.9], "RPBE": [-26.6, -22.7, -19.9], "range": [22.7, 18.8, 16.0], "range_without_RPBE": [2.5, 2.0, 1.7]}}}, "in_rev-vdW-DF2": {"apart": {"SiH2I2*": "it lies clear of the slab", "I*": "I to 1 Si", "SiH2I*": "Si to 1 Si"}, "along_the_path": {"before": {"eV_against_the_top_on_the_structures_mesh": -0.07, "parting_Si2–I5_Å": 2.55, "bonded": "I to 1 Si"}, "top": {"eV_against_the_top_on_the_structures_mesh": 0.0, "parting_Si2–I5_Å": 2.7, "bonded": "I to 1 Si"}, "after": {"eV_against_the_top_on_the_structures_mesh": -0.95, "parting_Si2–I5_Å": 3.73, "bonded": "Si to 1 Si; I to 1 Si"}}, "at_the_top": {"bonds_to_the_slab_Å": {"I5–Si(s)": [2.72]}, "own_bonds_Å": {"I1–Si2": 2.43, "Si2–H3": 1.48, "Si2–H4": 1.48, "Si2–I5": 2.7}, "bader_charge_e": 0.18, "bader_charges_e": {"I1": -0.42, "Si2": 2.08, "H3": -0.6, "H4": -0.61, "I5": -0.28}, "work_function_eV": {"the_layer_alone": 4.98, "with_it": 5.22}, "wavenumbers_cm-1": "97i 30 37 52 57 91 114 152 347 509 560 639 715 2127 2211", "to_the_nearest_spectators_Å": ["Si2–F(l) 3.24", "I5–F(l) 3.27", "I5–F(l) 3.48"], "structure_Å": "I1 0.00 0.00 4.31; Si2 -0.02 0.76 2.00; H3 -1.10 0.25 1.13; H4 1.33 1.12 1.51; I5 -0.94 3.29 2.20; Si(s) -1.43 4.42 -0.21; F(l) -3.14 0.38 2.78; F(l) 2.33 3.40 2.16; F(l) 1.31 5.92 1.87"}}, "notes": ["SiH2I2* is bound differently on the clean face (I to 1 Si), so the two faces' values are of unlike states.", "In RPBE the reactant lies above the free molecule at this structure, so barriers and rates from that state mean little there."], "doubts": ["The barrier to getting through the layer from the gas has no estimate here, and may be what limits this step.", "Some of these results are doubtful; see the notes after them."], "notes_on_the_results": {"doubts": ["In rev-vdW-DF2 2 of 5 starts of I* didn't stay as they were. The lowest of those bonded to a spectator, or changed or pushed off one, 0.37 eV above the given state.", "SiH2I*, with the layer, moves an atom of the slab by about 1.55 Å, so it doesn't simply lie on the face as that was cut.", "In rev-vdW-DF2 1 of 3 starts of SiH2I* didn't stay as they were. The lowest of those bonded to a spectator, or changed or pushed off one, 0.19 eV below the given state, which may be short-lived.", "The top, with the layer, moves an atom of the slab by about 1.72 Å, so it doesn't simply lie on the face as that was cut."]}, "run_times": ["a search for a fragment's layers with the learned potential PET-MAD (144 atoms): 4,446 s on 16 vCPUs (AMD EPYC).", "anneals by molecular dynamics, and relaxations with a learned potential, and not DFT (124 atoms): 162 s on one shared H100.", "relaxations with a learned potential, and not DFT (124 atoms): 2 s on one shared H100.", "rev-vdW-DF2 relaxation of a slab in our DFT code, 5 runs (124 atoms): 294 to 416 s each on 16 vCPUs (AMD EPYC, Intel Xeon).", "rev-vdW-DF2 single point on a slab in our DFT code, with a search for lower electronic states, 3 runs (124 to 129 atoms): 105 to 500 s each on 16 vCPUs (AMD EPYC, Intel Xeon).", "a search for a fragment's poses with the learned potential PET-MAD (101 atoms): 768 s on 16 vCPUs (AMD EPYC).", "a search for a step's saddles with the learned potential PET-MAD, 2 runs (101 to 129 atoms): 1,919 to 5,691 s each on 16 vCPUs (AMD EPYC).", "a search for a fragment's poses among spectators with the learned potential PET-MAD (129 atoms): 1,055 s on 16 vCPUs (AMD EPYC).", "rev-vdW-DF2 search for a saddle and its ends in our DFT code, with the learned potential PET-MAD choosing the steps (129 atoms): 6,107 s on 16 vCPUs (Intel Xeon).", "r²SCAN+rVV10 single point on a slab in our DFT code, with a search for lower electronic states, 2 runs (124 to 129 atoms): 312 to 622 s each on 16 vCPUs (AMD EPYC, Intel Xeon).", "optB88-vdW single point on a slab in our DFT code, with a search for lower electronic states, 2 runs (124 to 129 atoms): 80 to 114 s each on 16 vCPUs (AMD EPYC, Intel Xeon).", "RPBE single point on a slab in our DFT code, with a search for lower electronic states, 2 runs (124 to 129 atoms): 59 to 60 s each on 16 vCPUs (AMD EPYC, Intel Xeon).", "rev-vdW-DF2 force constants of an adsorbate by finite differences in our DFT code (129 atoms): 1,323 s on 16 vCPUs (Intel Xeon)."]}